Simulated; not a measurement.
{"formula": "Ca2SF2", "space_group": "P-3m1", "property": "effective masses", "method": {"name": "r²SCAN without spin–orbit coupling or phonons, as the bare bands' conductivity masses, averaged over each edge's carriers at 300 K", "program": "The DFT code and BoltzTraP2 26.3.1", "known_error": "In our tests against HSE06 with spin–orbit coupling, r²SCAN's mean masses were 8% off for the electrons of 12 semiconductors and 13% off for the holes of nine, which were mostly too light."}, "notes": ["A carrier's mass is the harmonic mean over directions.", "The distance to the next band is the least at one k-point, among the states within 0.1 eV of the edge.", "Values are capped at 50 mₑ. A heavier mass is only rough, and the interpolation's noise can make it far too light.", "The remaining notes are on the crystal's structure and ground state.", "The gap in r²SCAN is typically 20 to 30% too narrow, by our tests."], "values": {"electron_mass_mₑ": 0.72, "electron_masses_by_direction_mₑ": {"in the ab plane": 0.94, "along c": 0.49}, "electron_density_of_states_mass_mₑ": 0.73, "effective_density_of_conduction_states_at_300_K_per_cm3": 1.6e+19, "conduction_bottom_at": "Γ", "distance_to_the_next_conduction_band_eV": 1.52, "hole_mass_mₑ": 1.9, "hole_masses_by_direction_mₑ": {"in the ab plane": 1.3, "along c": "over 50"}, "hole_density_of_states_mass_mₑ": 5.5, "effective_density_of_valence_states_at_300_K_per_cm3": 3.2e+20, "valence_top_at": "A", "distance_to_the_next_valence_band_eV": 0.0}, "structure": {"cell": {"a": 3.916, "c": 6.498}, "sites": [["Ca", "2d", "1/3", "2/3", 0.2585], ["S", "1a", 0, 0, 0], ["F", "2d", "1/3", "2/3", 0.6185]], "relaxed_in": "r²SCAN", "starting_structure": "a calculated one, made by putting other elements into a structure from the Materials Project or the Crystallography Open Database and relaxing it with the learned potential PET-OMat"}, "ground_state": {"method": "r²SCAN", "program": "dft", "energy_above_hull_meV_per_atom": 35, "magnetic_order": "none"}, "notes_on_the_results": {"notes": ["Holes, whose edge lies at A: 1.27 mₑ in the ab plane and 100 along c, with a harmonic mean of 1.89. Their density-of-states mass, with all bands and valleys, is 5.48 mₑ. Two bands meet at the edge."]}, "run_times": {"this_property": ["r²SCAN single point with band energies, 5 runs (5 atoms, 144 k-points): from 8 s (bands at 82 k-points) to 11 s (bands at 320 k-points) on 4 vCPUs (AMD EPYC), summing to 49 s.", "BoltzTraP2, band interpolation and Boltzmann transport (5 atoms, 3 bands, 346 irreducible k-points): 9 s on 4 vCPUs (AMD EPYC).", "Together these used 3.9 vCPU-minutes."]}}